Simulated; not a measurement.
{"formula": "Cu2SiO3", "space_group": "Cmc2_1", "property": "spin–orbit splittings at the band edges", "method": {"name": "r²SCAN with spin–orbit coupling", "program": "dft", "known_error": "In our tests on 11 semiconductors with no atom heavier than tellurium, r²SCAN's split-off energies were typically 5% under the measured ones (in Carrier and Wei, arXiv:cond-mat/0403409), while its gaps are usually too narrow, and its spin splittings have had only one test against measurement (Sakano et al., arXiv:1205.3005)."}, "notes": ["The bands, and so the gap, were made self-consistent with spin–orbit coupling, with no atom moved.", "Coordinates of k are in the reciprocal axes of the conventional cell.", "The remaining notes are on the crystal's structure and ground state.", "r²SCAN binds monovalent Cu in oxides too weakly against divalent Cu and the metal, by about 0.1 eV for each Cu atom in our test against measurement. So it makes Cu₂O unstable against CuO and Cu, though the real one is stable.", "r²SCAN puts Cu's and Ag's filled d levels too high, so such a compound's gap is typically 0.8 to 1.5 eV too narrow, and can close."], "caution": "The crystal's structure or ground state is in some doubt; see the notes after the results.", "structure": {"cell": {"a": 10.842, "b": 5.227, "c": 5.051}, "sites": [["Cu", "8b", 0.2375, 0.0981, 0], ["Si", "4a", 0, 0.33, 0.5555], ["O", "4a", 0, 0.4152, 0.8668], ["O", "8b", 0.126, 0.1753, 0.4935]], "relaxed_in": "r²SCAN", "starting_structure": "a calculated one from the Open Quantum Materials Database"}, "values": {"r²SCAN_gap_without_the_coupling_eV": 1.64, "r²SCAN_gap_with_the_coupling_eV": 1.63, "valence_top_at": "zone-boundary point k = (1, 0, 0)", "conduction_bottom_at": "Γ", "valence_spin_splitting_meV": 0, "valence_spin_splitting_coefficient_α_eV_Å": "under 0.05", "conduction_spin_splitting_meV": 0, "conduction_spin_splitting_coefficient_α_eV_Å": "under 0.05"}, "ground_state": {"method": "r²SCAN", "program": "dft", "energy_above_hull_meV_per_atom": 149, "magnetic_order": "none"}, "notes_on_the_results": {"notes": ["Without the coupling, neither edge is a threefold level that lies clear of the other bands, so no split-off energy is given.", "Spins at the valence edge: the band's two branches lie within 1 meV of each other. Near the zone-boundary point k = (1, 0, 0) they have no splitting that is linear in k, or one with a coefficient under 0.05 eV Å. The fit gives about 0.013, which is too small to be resolved here.", "Spins at the conduction edge: the band's two branches lie within 1 meV of each other. Near Γ they have no splitting that is linear in k, or one with a coefficient under 0.05 eV Å.", "The remaining notes are on the crystal's structure and ground state.", "The crystal's relaxation moved far from the starting structure."]}, "run_times": {"this_property": ["r²SCAN+SOC single point with band energies (12 atoms, 96 k-points, with a search for the band edges over many further k-points): 34 s on 16 vCPUs (AMD EPYC)."]}}